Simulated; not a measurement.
{"material": "amorphous SiO₂/largely crystalline HfO₂ with an oxide layer of 50% Eu and 50% Zr", "family": "dipole layers between amorphous silica and largely crystalline hafnia", "design": {"dopant": "Zr", "codopant": "Eu", "share": 50}, "added_cations_1e14_per_cm2": {"Eu": 3.63, "Zr": 3.63}, "method": "Learned potentials made this structure. NEP89 quenched the two films, and PET-MAD relaxed them, and then, with every mass set to 25 u, melted the middle of the stack at 5000 K, held it at 3200 K for 4.5 ps, cooled it to 1400 K in 9 ps and then to 100 K, and relaxed it. r²SCAN in VASP at 420 eV (PAW, Γ point, dipole correction) then relaxed it for up to 12 steps, towards 0.12 eV/Å. Atoms tagged 0 stayed where the potentials put them, and those tagged 2 moved as one body. A threshold shift is the vacuum step of a blank, which is the same stack with a layer of HfO₂, less this stack's. The learned potential is poor for open 4f shells, so it melted Y in place of Eu, and only the DFT relaxation tells the two apart. There Eu is trivalent, with its 4f electrons held in the core, so their levels are left out of the gap. Our DFT code has no PAW file of Eu, Gd or Yb with 4f in the core, so VASP calculated these cells. The undoped ones are our DFT code's.", "check_against_measurements": "This method missed its check: for six elements, differences between mean shifts were 0.32 V off, where 0.25 was allowed and predicting no change gives 0.44. That supports a large change's direction, and not its size. The other quantities are unchecked. No measured shift was compared for Eu. No measured shift was compared for Zr.", "limits": "There is no silicon channel, gate metal or fixed charge, and the layer was put at the interface by hand. The potentials have no explicit long-range electrostatics. PET-MAD's energies favour large dipoles more than r²SCAN's do, so it probably exaggerates differences between layers. The slab's free faces can set its gap. The melt's height is fixed by an assumed volume for each oxide, which the added thickness mostly repeats.", "note": "This is one small glass. Its step scatters from glass to glass by 0.6 to 1.2 V, depending on the layer, so only the mean of many is a prediction. A state's shares are of its weight inside VASP's PAW spheres, and another division would give other shares.", "zero_of_the_shifts": "The blank only adds HfO₂ to HfO₂, which should shift nothing, yet its vacuum step lies 0.26 ± 0.05 V from that of the stack with no layer, for an unknown cause. So the zero of these shifts is unsure by about that much, and those from the blank were mostly more negative than the measured ones.", "threshold_shift_of_all_cells_V": {"mean": -0.274, "standard_error": 0.07, "cells": 127, "mean_from_the_stack_with_no_layer": -0.013}, "r2SCAN": {"vacuum_step_hafnia_less_silica_eV": -1.378, "slab_gap_eV": 4.241, "highest_filled_state_shares": {"O": 0.93, "Si": 0.0, "Hf": 0.04, "Zr": 0.0, "Eu": 0.03}, "lowest_empty_state_shares": {"O": 0.15, "Si": 0.0, "Hf": 0.84, "Zr": 0.01, "Eu": 0.0}, "threshold_shift_V": -0.477, "largest_force_left_eV_per_angstrom": 0.071, "dopants": {"Eu": {"effective_coordination_number": 6.64, "oxygen_bond_angstrom": 2.372, "share_of_its_oxygens_on_Si": 0.36, "share_of_its_oxygens_on_Hf": 0.68}, "Zr": {"effective_coordination_number": 5.24, "oxygen_bond_angstrom": 2.093, "share_of_its_oxygens_on_Si": 0.38, "share_of_its_oxygens_on_Hf": 0.57}}, "Si_O_Si_bridges": 42, "oxygens_on_one_Si": 13, "O_O_bonds": 0}, "structure_from_the_learned_potentials": {"cell_angstrom": [10.5, 10.5, 28.0], "elements": "O O O O O O O O O O Si O O Si O Si O Si Si Si O O Si O Si Si O O O O O O O O O Si Si Si Si O O O O Si Si Si Si O O O O O O Si O Si Si Si O Si Si O O O Si O O O O O O O Hf O O Hf O O O Hf Hf O Hf O Hf Hf Hf Hf O Hf O O Hf O O O Hf Hf Hf O O O O O O O O O O O O Hf Hf O Hf Hf O O O Hf O O Hf O O O O O Hf O O O O O O Hf O O Hf O O O O Hf O Zr Zr O O Eu Eu O O Zr Eu O O O O O O Zr O O Eu O", "tags": "0000001010011001100101110011100000010111111100110101001010111010101111111112112222111122112121221122222111122212112212111111212121221221221122221111111111111111111111", "positions_angstrom": [[5.554, 1.892, 5.989], [6.562, 4.452, 5.481], [10.26, 9.547, 7.426], [0.335, 1.472, 8.545], [4.855, 10.169, 7.354], [3.696, 0.195, 5.013], [9.409, 3.006, 11.624], [0.95, 10.071, 5.1], [2.608, 8.56, 11.43], [6.982, 8.707, 7.454], [5.445, 3.518, 6.283], [2.509, 8.784, 14.073], [4.408, 0.54, 11.331], [2.313, 3.588, 5.917], [0.058, 5.784, 7.692], [4.859, 6.745, 9.654], [2.151, 4.901, 12.111], [0.138, 5.9, 6.078], [1.889, 1.726, 8.149], [3.388, 8.286, 12.857], [4.656, 7.613, 8.259], [1.318, 7.232, 9.523], [10.323, 5.037, 14.336], [7.863, 3.971, 9.724], [2.177, 0.62, 5.473], [10.296, 10.442, 8.755], [5.392, 2.044, 14.244], [1.85, 1.472, 11.715], [7.073, 9.806, 11.494], [8.821, 9.131, 5.396], [3.919, 3.954, 5.825], [5.776, 3.847, 7.873], [0.394, 7.495, 5.728], [2.238, 0.575, 7.081], [6.264, 9.827, 5.213], [5.376, 9.617, 11.212], [7.304, 8.705, 5.841], [3.247, 1.596, 10.879], [0.486, 5.854, 9.249], [9.93, 5.638, 12.88], [8.724, 10.443, 9.222], [6.153, 5.776, 9.655], [5.249, 7.767, 10.862], [2.733, 4.577, 10.652], [7.601, 5.665, 5.923], [6.919, 4.729, 8.677], [8.057, 0.339, 10.638], [4.885, 9.045, 12.761], [7.612, 5.646, 7.546], [3.642, 5.781, 10.052], [9.173, 5.46, 5.477], [0.042, 8.037, 11.721], [2.057, 3.175, 7.464], [10.387, 9.056, 5.884], [0.776, 9.752, 9.854], [5.102, 0.3, 5.869], [6.137, 3.426, 13.815], [5.566, 8.991, 8.219], [1.406, 4.581, 9.68], [1.223, 8.414, 10.622], [7.89, 3.129, 11.118], [7.103, 7.134, 5.386], [7.083, 3.888, 15.018], [1.957, 2.213, 5.05], [9.556, 6.688, 11.741], [1.336, 4.87, 5.567], [5.664, 9.774, 9.595], [8.162, 7.414, 12.15], [3.632, 3.217, 10.836], [9.698, 6.013, 10.266], [2.905, 1.374, 9.32], [9.348, 0.37, 11.64], [6.451, 0.123, 15.607], [7.093, 3.809, 17.81], [7.303, 1.522, 16.694], [1.721, 7.85, 21.455], [10.404, 3.745, 17.856], [3.974, 7.147, 16.344], [8.721, 6.484, 22.931], [10.471, 5.185, 22.56], [5.224, 2.601, 21.458], [5.224, 6.482, 22.927], [0.045, 8.678, 18.478], [7.515, 10.32, 14.039], [3.546, 3.688, 18.228], [2.93, 4.843, 13.904], [6.969, 10.434, 22.557], [6.974, 5.188, 22.558], [5.445, 7.721, 19.364], [0.07, 1.875, 18.642], [6.97, 8.961, 21.165], [6.813, 8.882, 16.478], [1.72, 2.599, 21.459], [10.046, 6.828, 17.621], [1.72, 9.29, 22.98], [8.719, 1.232, 22.934], [6.975, 5.369, 19.078], [0.13, 10.189, 15.731], [10.469, 10.436, 22.558], [3.472, 3.711, 21.173], [10.472, 3.711, 21.172], [8.718, 9.291, 22.977], [5.225, 4.041, 22.984], [2.456, 2.881, 13.982], [10.097, 1.372, 16.765], [3.503, 9.316, 18.044], [3.532, 1.708, 17.45], [5.218, 1.232, 22.93], [10.471, 8.961, 21.168], [3.471, 8.962, 21.168], [4.903, 5.2, 18.36], [8.721, 7.849, 21.452], [3.086, 0.49, 18.937], [9.613, 8.471, 14.636], [5.22, 7.85, 21.453], [3.472, 5.185, 22.56], [2.188, 5.1, 18.574], [1.722, 6.48, 22.928], [4.496, 10.432, 15.515], [6.832, 1.866, 18.654], [1.506, 7.596, 19.371], [8.688, 8.339, 19.394], [3.113, 8.969, 15.986], [7.203, 6.632, 17.567], [8.722, 4.042, 22.984], [5.081, 2.631, 19.358], [10.468, 6.432, 20.972], [1.942, 2.452, 19.323], [8.721, 2.599, 21.459], [6.086, 0.023, 18.58], [1.721, 4.039, 22.987], [3.464, 1.183, 20.973], [8.807, 5.081, 19.534], [3.471, 6.434, 20.973], [10.467, 1.183, 20.974], [6.9, 8.74, 18.494], [5.221, 9.29, 22.981], [6.968, 1.184, 20.973], [0.151, 5.481, 18.897], [8.706, 2.112, 19.345], [1.718, 1.231, 22.932], [6.973, 6.434, 20.97], [6.974, 3.712, 21.17], [3.47, 10.437, 22.558], [1.109, 0.016, 18.762], [8.852, 9.406, 13.014], [8.541, 7.392, 16.012], [2.011, 0.465, 15.602], [1.224, 8.721, 16.683], [5.631, 5.504, 16.122], [8.793, 3.268, 16.256], [10.267, 0.405, 13.874], [9.229, 9.319, 17.053], [0.237, 1.994, 12.746], [3.494, 7.004, 18.566], [9.272, 5.488, 15.486], [7.264, 1.72, 10.619], [6.894, 3.643, 12.337], [3.818, 3.897, 16.158], [10.173, 3.395, 14.282], [6.913, 6.83, 14.784], [3.493, 1.833, 15.34], [1.307, 5.512, 14.755], [3.818, 6.746, 13.154], [6.057, 6.686, 12.83], [5.072, 4.705, 13.775]]}, "structure_after_r2SCAN": {"cell_angstrom": [10.5, 10.5, 28.0], "elements": "O O O O O O O O O O Si O O Si O Si O Si Si Si O O Si O Si Si O O O O O O O O O Si Si Si Si O O O O Si Si Si Si O O O O O O Si O Si Si Si O Si Si O O O Si O O O O O O O Hf O O Hf O O O Hf Hf O Hf O Hf Hf Hf Hf O Hf O O Hf O O O Hf Hf Hf O O O O O O O O O O O O Hf Hf O Hf Hf O O O Hf O O Hf O O O O O Hf O O O O O O Hf O O Hf O O O O Hf O Zr Zr O O Eu Eu O O Zr Eu O O O O O O Zr O O Eu O", "tags": "0000001010011001100101110011100000010111111100110101001010111010101111111112112222111122112121221122222111122212112212111111212121221221221122221111111111111111111111", "positions_angstrom": [[5.554, 1.892, 5.989], [6.562, 4.452, 5.481], [10.26, 9.547, 7.426], [0.335, 1.472, 8.545], [4.855, 10.169, 7.354], [3.696, 0.195, 5.013], [9.465, 3.069, 11.691], [0.95, 10.071, 5.1], [2.641, 8.638, 11.459], [6.982, 8.707, 7.454], [5.445, 3.518, 6.283], [2.6, 8.953, 14.138], [4.442, 0.578, 11.316], [2.313, 3.588, 5.917], [0.058, 5.784, 7.692], [4.873, 6.766, 9.667], [2.197, 4.91, 12.134], [0.138, 5.9, 6.078], [1.889, 1.726, 8.149], [3.408, 8.394, 12.897], [4.656, 7.613, 8.259], [1.35, 7.259, 9.538], [10.412, 5.218, 14.39], [7.888, 4.001, 9.732], [2.177, 0.62, 5.473], [10.296, 10.442, 8.755], [5.498, 2.182, 14.331], [1.913, 1.549, 11.773], [7.089, 9.857, 11.519], [8.821, 9.131, 5.396], [3.919, 3.954, 5.825], [5.776, 3.847, 7.873], [0.394, 7.495, 5.728], [2.238, 0.575, 7.081], [6.264, 9.827, 5.213], [5.409, 9.659, 11.207], [7.304, 8.705, 5.841], [3.278, 1.635, 10.879], [0.494, 5.894, 9.253], [9.999, 5.753, 12.918], [8.737, 10.46, 9.249], [6.154, 5.784, 9.65], [5.261, 7.806, 10.862], [2.748, 4.606, 10.653], [7.601, 5.665, 5.923], [6.919, 4.729, 8.677], [8.099, 0.369, 10.676], [4.927, 9.097, 12.765], [7.612, 5.646, 7.546], [3.652, 5.818, 10.075], [9.173, 5.46, 5.477], [0.118, 8.099, 11.747], [2.057, 3.175, 7.464], [10.387, 9.056, 5.884], [0.808, 9.773, 9.835], [5.102, 0.3, 5.869], [6.231, 3.558, 13.853], [5.566, 8.991, 8.219], [1.413, 4.618, 9.695], [1.274, 8.46, 10.622], [7.954, 3.185, 11.148], [7.103, 7.134, 5.386], [7.192, 4.05, 15.034], [1.957, 2.213, 5.05], [9.616, 6.78, 11.76], [1.336, 4.87, 5.567], [5.697, 9.787, 9.587], [8.242, 7.52, 12.196], [3.661, 3.254, 10.801], [9.721, 6.078, 10.292], [2.888, 1.385, 9.336], [9.396, 0.383, 11.668], [6.537, 0.303, 15.663], [7.182, 4.003, 17.918], [7.369, 1.677, 16.798], [1.84, 8.056, 21.548], [10.529, 3.919, 18.006], [4.081, 7.357, 16.387], [8.839, 6.691, 23.023], [10.59, 5.391, 22.652], [5.342, 2.807, 21.551], [5.342, 6.688, 23.02], [0.162, 8.868, 18.548], [7.582, 10.429, 14.104], [3.639, 3.86, 18.322], [3.001, 4.972, 13.907], [7.088, 10.64, 22.65], [7.092, 5.395, 22.65], [5.583, 7.922, 19.469], [0.192, 2.056, 18.759], [7.088, 9.168, 21.258], [6.913, 9.112, 16.59], [1.839, 2.806, 21.552], [10.165, 7.013, 17.727], [1.838, 9.496, 23.073], [8.838, 1.438, 23.027], [7.08, 5.573, 19.183], [0.224, 10.373, 15.796], [10.588, 10.642, 22.651], [3.591, 3.917, 21.266], [10.59, 3.918, 21.264], [8.837, 9.497, 23.07], [5.343, 4.248, 23.077], [2.53, 3.011, 14.05], [10.221, 1.52, 16.898], [3.605, 9.534, 18.098], [3.611, 1.878, 17.545], [5.336, 1.438, 23.022], [10.59, 9.167, 21.26], [3.59, 9.169, 21.26], [5.012, 5.353, 18.484], [8.839, 8.056, 21.545], [3.204, 0.675, 19.041], [9.739, 8.651, 14.714], [5.339, 8.056, 21.546], [3.591, 5.391, 22.653], [2.282, 5.259, 18.682], [1.84, 6.687, 23.021], [4.589, 10.595, 15.601], [6.933, 2.055, 18.755], [1.588, 7.795, 19.481], [8.812, 8.562, 19.496], [3.205, 9.156, 16.053], [7.327, 6.835, 17.68], [8.84, 4.248, 23.077], [5.18, 2.806, 19.454], [10.587, 6.639, 21.065], [2.068, 2.631, 19.431], [8.84, 2.805, 21.552], [6.195, 0.213, 18.73], [1.839, 4.245, 23.08], [3.582, 1.39, 21.066], [8.911, 5.287, 19.63], [3.59, 6.64, 21.066], [10.585, 1.389, 21.067], [7.023, 8.949, 18.594], [5.339, 9.496, 23.074], [7.087, 1.39, 21.066], [0.261, 5.673, 19.011], [8.814, 2.284, 19.429], [1.837, 1.437, 23.025], [7.091, 6.64, 21.063], [7.092, 3.918, 21.263], [3.588, 10.643, 22.651], [1.232, 0.2, 18.874], [8.92, 9.505, 13.076], [8.651, 7.588, 16.104], [2.092, 0.642, 15.658], [1.324, 8.926, 16.77], [5.745, 5.644, 16.214], [8.914, 3.429, 16.356], [10.3, 0.609, 13.958], [9.337, 9.485, 17.127], [0.36, 2.17, 12.848], [3.595, 7.206, 18.642], [9.386, 5.694, 15.551], [7.332, 1.767, 10.673], [6.959, 3.733, 12.361], [3.897, 4.056, 16.267], [10.28, 3.575, 14.358], [7.031, 7.048, 14.867], [3.579, 1.992, 15.427], [1.412, 5.682, 14.764], [3.803, 6.841, 13.195], [6.128, 6.809, 12.877], [5.139, 4.82, 13.813]]}, "run_times": ["melt and quench of 2 cells with the learned potential PET-MAD, 64 runs (166 atoms): 3,130 to 5,239 s each on 4 vCPUs (AMD EPYC, Intel Xeon).", "r²SCAN relaxation in VASP, 128 runs (166 atoms): 823 to 12,157 s each on 16 vCPUs (AMD EPYC, Intel Xeon).", "HSE06 single point in VASP, 4 runs (166 atoms): 1,653 to 2,322 s each on 16 vCPUs (AMD EPYC, Intel Xeon)."]}